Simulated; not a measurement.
{"formula": "AuGaBi3", "space_group": "Ima2", "property": "plasma frequency and Fermi velocity", "method": {"name": "r²SCAN+rVV10", "program": "The DFT code and BoltzTraP2 26.3.1", "known_error": "In our tests on 28 metals, its plasma frequencies missed the measured ones by 13% in the median and were mostly too high, most of all in the magnets Fe and FeSn, at 1.7 and 2.6 times the measured."}, "notes": ["BoltzTraP2 interpolated the bands from 2293 irreducible k-points. The sums over the Fermi surface are at 300 K, without spin–orbit coupling. The plasma frequency is Drude's, unscreened. All electrons are taken to have one mean free path λ, which isn't calculated. Correlations that make electrons heavier are left out."], "structure": {"cell": {"a": 11.748, "b": 6.994, "c": 6.781}, "sites": [["Au", "4b", 0.25, 0.0193, 0], ["Ga", "4b", 0.25, 0.1576, 0.3387], ["Bi", "4b", 0.25, 0.6306, 0.1175], ["Bi", "8c", 0.0139, 0.2203, 0.0548]], "relaxed_in": "r²SCAN+rVV10", "starting_structure": "a calculated one from the Alexandria database"}, "values": {"plasma_frequency_eV": 3.85, "rms_fermi_velocity_1e5_m_per_s": 7.52, "resistivity_times_mean_free_path_1e-16_ohm_m2": 27.1, "lowest_plasma_frequency_eV": 2.78, "highest_plasma_frequency_eV": 4.39, "resistivity_times_mean_free_path_along_best_axis_1e-16_ohm_m2": 21.5, "resistivity_times_mean_free_path_along_worst_axis_1e-16_ohm_m2": 45.2}, "ground_state": {"method": "r²SCAN+rVV10", "program": "dft", "energy_above_hull_meV_per_atom": 133, "magnetic_order": "none"}, "notes_on_the_results": {"notes": ["The plasma frequency is 4.39 eV along c, 4.18 along a and 2.78 along b, with a root mean square of 3.85. On their own k-mesh, these sums have 0.28 states per eV and atom at the Fermi level.", "The resistivity times λ is 21.5 × 10⁻¹⁶ Ω m² along c, 23.7 along a and 45.2 along b, with a harmonic mean of 27.1.", "The remaining notes are on the crystal's structure and ground state.", "Spin–orbit coupling takes the ground state's density of states at the Fermi level from 0.29 to 0.36 per eV per atom."]}, "run_times": {"this_property": ["r²SCAN+rVV10 single point with band energies, 10 runs (10 atoms, 180 k-points): from 14 s (bands at 48 k-points) to 70 s (bands at 1,146 k-points) on 16 vCPUs (AMD EPYC), summing to 7.3 min.", "BoltzTraP2, band interpolation and Boltzmann transport, 5 runs (10 atoms): from 8 s (5 bands, 48 irreducible k-points) to 51 s (6 bands, 2,293 irreducible k-points) on 4 vCPUs (AMD EPYC), summing to 95 s.", "Together these used 2.1 vCPU-hours."]}}